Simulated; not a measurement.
{"formula": "Ag2InS3", "space_group": "Cc", "property": "plasma frequency and Fermi velocity", "method": {"name": "r²SCAN", "program": "The DFT code and BoltzTraP2 26.3.1", "known_error": "In our tests on 28 metals, its plasma frequencies missed the measured ones by 13% in the median and were mostly too high, most of all in the magnets Fe and FeSn, at 1.7 and 2.6 times the measured."}, "notes": ["BoltzTraP2 interpolated the bands from 222 irreducible k-points. The sums over the Fermi surface are at 300 K, without spin–orbit coupling. The plasma frequency is Drude's, unscreened. All electrons are taken to have one mean free path λ, which isn't calculated. Correlations that make electrons heavier are left out."], "values": {"plasma_frequency_eV": 2.29, "rms_fermi_velocity_1e5_m_per_s": 2.93, "resistivity_times_mean_free_path_1e-16_ohm_m2": 29.7, "lowest_plasma_frequency_eV": 1.93, "highest_plasma_frequency_eV": 2.75, "resistivity_times_mean_free_path_along_best_axis_1e-16_ohm_m2": 20.3, "resistivity_times_mean_free_path_along_worst_axis_1e-16_ohm_m2": 43.3}, "structure": {"cell": {"a": 7.056, "b": 12.339, "c": 6.973, "beta": 108.89}, "sites": [["Ag", "4a", 0, 0.0836, 0], ["Ag", "4a", 0.0159, 0.2502, 0.5027], ["In", "4a", 0.0205, 0.415, 0.0116], ["S", "4a", 0.3881, 0.0804, 0.133], ["S", "4a", 0.3893, 0.2487, 0.627], ["S", "4a", 0.3894, 0.4155, 0.1262]], "relaxed_in": "r²SCAN", "starting_structure": "a calculated one from the Open Quantum Materials Database"}, "ground_state": {"method": "r²SCAN", "program": "dft", "energy_above_hull_meV_per_atom": 78, "magnetic_order": "none"}, "notes_on_the_results": {"notes": ["The plasma frequency is 2.75 eV at 3° from c, 2.10 at 3° from the normal to the bc plane and 1.93 along b, with a root mean square of 2.29. On their own k-mesh, these sums have 0.56 states per eV and atom at the Fermi level.", "The resistivity times λ is 20.3 × 10⁻¹⁶ Ω m² at 2° from c, 35.2 at 2° from the normal to the bc plane and 43.3 along b, with a harmonic mean of 29.7."]}, "run_times": {"this_property": ["r²SCAN single point with band energies, 3 runs (12 atoms, 180 k-points): from 19 s (bands at 88 k-points) to 42 s (bands at 320 k-points) on 16 vCPUs (AMD EPYC), summing to 90 s.", "BoltzTraP2, band interpolation and Boltzmann transport, 2 runs (12 atoms, 5 bands): 3 s (88 irreducible k-points) and 3 s (222 irreducible k-points) on 4 vCPUs (AMD EPYC).", "Together these used 24 vCPU-minutes."]}}